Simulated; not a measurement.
{"formula": "C6H7NO2S", "space_group": "Pc", "property": "refractive index and optical absorption", "method": {"name": "r²SCAN+rVV10 by independent particles, moved to HSE06's gap, without excitons, local fields, phonons or spin–orbit coupling", "program": "dft", "known_error": "In our tests on three crystals of molecules or rare-gas atoms the refractive index was 6 to 9% too high, partly because their relaxed cells are denser than the measured ones."}, "notes": ["Local fields, which are strong in a molecule or a molecular ion, would lower the index most along its bonds, and can halve the birefringence, though they hardly changed a carbonate's.", "The onsets rest on HSE06's gap, which is too narrow in such crystals, and leave out excitons, which lower a real edge and so take back much of that error, or reverse it. In our two tests, that gap lay 0.3 and 0.4 eV above the measured edge of absorption.", "Coordinates of k are in the reciprocal axes of the conventional cell.", "The remaining notes are on the crystal's structure and ground state.", "In a crystal of molecules, the gap in r²SCAN+rVV10 was typically 35 to 45% narrower than by G₀W₀ in our tests."], "caution": "The crystal's structure or ground state is in some doubt; see the notes after the results.", "structure": {"cell": {"a": 8.065, "b": 4.902, "c": 8.644, "beta": 108.08}, "sites": [["C", "2a", 0, 0.0329, 0], ["C", "2a", 0.0053, 0.4161, 0.8229], ["C", "2a", 0.1729, 0.0831, 0.0884], ["C", "2a", 0.1783, 0.4634, 0.9124], ["C", "2a", 0.2614, 0.2991, 0.0449], ["C", "2a", 0.918, 0.2006, 0.8684], ["H", "2a", 0.2486, 0.3701, 0.379], ["H", "2a", 0.2391, 0.0484, 0.6898], ["H", "2a", 0.3959, 0.3391, 0.1143], ["H", "2a", 0.5999, 0.4838, 0.8774], ["H", "2a", 0.5978, 0.1863, 0.974], ["H", "2a", 0.9294, 0.1362, 0.5303], ["H", "2a", 0.9385, 0.4559, 0.2203], ["O", "2a", 0.6532, 0.275, 0.607], ["O", "2a", 0.6674, 0.152, 0.2632], ["N", "2a", 0.5797, 0.2784, 0.8643], ["S", "2a", 0.6962, 0.1388, 0.7622]], "relaxed_in": "r²SCAN+rVV10", "starting_structure": "a measured one from the Crystallography Open Database"}, "values": {"refractive_index_at_long_wavelengths": 1.76, "electronic_permittivity": 3.09, "refractive_index_at_589_nm": 1.8, "refractive_index_at_589_nm_by_polarisation": {"at 18° from c": 1.7, "along b": 1.78, "at 36° from a": 1.91}, "birefringence_at_long_wavelengths": 0.187, "birefringence_at_589_nm": 0.213, "abbe_number": 26, "onset_of_direct_absorption_at_1_per_μm_eV": 4.93, "onset_above_band_gap_eV": 0.01, "onset_of_direct_absorption_at_10_per_μm_eV": 5.02, "direct_absorption_at_589_nm_per_μm": 0, "efficiency_of_an_ideal_solar_cell_0.5_μm_thick_by_direct_absorption_percent": 0.0}, "ground_state": {"method": "r²SCAN+rVV10", "program": "dft", "energy_above_hull_meV_per_atom": 222, "magnetic_order": "none"}, "notes_on_the_results": {"notes": ["Every transition is moved up by 0.75 eV, which makes the least direct gap 4.93 eV, as in HSE06. That is also its band gap, to within 0.02 eV.", "The transition across r²SCAN+rVV10's least direct gap, at the zone-boundary point k = (0.5, 0.5, 0), is allowed: its Kane energy 2|p|²/m is 1.53 eV, as a mean over polarisations. That is summed over the 2 transitions within about 0.03 eV of the lowest.", "Some polarisation reaches 1 per μm at 4.93 eV, and at 5.06 eV all of them do, a spread of 0.12 eV. The first polarisation lies along b and the last at 19° from a, 90° apart.", "Up to 12 eV, the mean ε₂, smoothed by 0.1 eV, has peaks of 4.9 at 5.5 eV, 5.7 at 6.1 eV, 0.54 at 7.9 eV and 3.0 at 11.7 eV.", "The remaining notes are on the crystal's structure and ground state.", "The crystal's relaxation moved far from the starting structure.", "Its volume ends 8% smaller and its cell's b ends 11% shorter than in the measured structure from which it began. The calculation leaves out thermal and zero-point expansion.", "Another structure of this formula, a measured one (COD 2018597) in space group P2_1/c, made of separate C₆H₇O₂NS molecules whose atoms are bonded differently, lies 58 meV per atom below the crystal."]}, "run_times": {"this_property": ["HSE06 single point with band energies (34 atoms, 16 k-points, bands at 3 k-points): 21 s on 16 vCPUs (AMD EPYC).", "r²SCAN+rVV10 single point with independent-particle optics (34 atoms, 54 k-points, 135 bands, k·p interpolation between the k-points): 18 s on 16 vCPUs (AMD EPYC).", "r²SCAN+rVV10 single point with independent-particle optics (34 atoms, 54 k-points, 1 k-point for the optics, 51 empty bands): 13 s on 16 vCPUs (AMD EPYC).", "Together these used 14 vCPU-minutes."]}}